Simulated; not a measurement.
{"formula": "FrCoVF6", "space_group": "C2/m", "property": "band gap", "method": {"name": "HSE06, without phonons or spin–orbit coupling, but for the values that name the coupling", "program": "dft", "known_error": "In our tests on 44 magnetic insulators of 3d metals, HSE06 missed the measured gap, mostly an edge of absorption, by 0.7 eV on average, and was usually too wide."}, "notes": ["Excitations within a partly filled d shell can absorb light far below this gap.", "That is with the moments along c, and is only an estimate, since a magnet's band edges may be other states in the two methods.", "The remaining notes are on the crystal's structure and ground state.", "Nearly all the compounds of Fr from which the hull is built are copies of like elements' compounds, so a missing competing phase is likelier than usual.", "r²SCAN+U can choose the wrong magnetic order, or give one to a crystal that really has none.", "With a U, an order of the d orbitals can distort a crystal far more than it really does."], "values": {"band_gap_eV": 3.42, "gap_type": "direct", "valence_top_at": "Γ", "conduction_bottom_at": "Γ", "least_direct_gap_eV": 3.42, "band_gap_with_spin_orbit_eV": 3.42, "sizes_of_the_largest_moments_within_atomic_spheres_μB": {"Co": 2.64, "V": 1.53}}, "structure": {"cell": {"a": 12.878, "b": 7.361, "c": 7.492, "beta": 125.45}, "sites": [["Fr", "4i", 0.3782, 0, 0.631], ["Co", "4e", 0.25, 0.25, 0], ["V", "2a", 0, 0, 0], ["V", "2c", 0, 0, 0.5], ["F", "4i", 0.0645, 0, 0.3144], ["F", "4i", 0.3233, 0, 0.0681], ["F", "8j", 0.1224, 0.1856, 0.0711], ["F", "8j", 0.1224, 0.1857, 0.6738]], "relaxed_in": "r²SCAN+U (U = 2.3 eV on Co and 1 eV on V)", "starting_structure": "a guess, made by putting other elements into another crystal's structure, with its cell estimated from like compounds, by learned potentials and a fit to DFT's volumes"}, "ground_state": {"method": "r²SCAN+U", "program": "dft", "energy_above_hull_meV_per_atom": 0, "band_gap_eV": 1.65, "band_gap_with_spin_orbit_eV": 1.65, "magnetic_order": "ferrimagnetic"}, "notes_on_the_results": {"notes": ["Both edges belong to the minority spin.", "Spin–orbit coupling doesn't change the gap in r²SCAN+U on this structure, and so is taken not to change HSE06's.", "The remaining notes are on the crystal's structure and ground state.", "The crystal's relaxation began in space group Imma with 18 atoms in the primitive cell, and didn't keep that symmetry."]}, "run_times": {"this_property": ["HSE06 single point with band energies (18 atoms, 3×3×3 k-mesh, bands at 6 k-points, spin-polarised): 55 s on 32 vCPUs (Intel Xeon)."]}}